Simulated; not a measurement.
{"formula": "YB12", "space_group": "Fm-3m", "property": "Raman spectrum", "method": {"name": "harmonic modes at Γ, from force constants by perturbation theory in r²SCAN", "program": "The DFT code, with our own scripts for the modes and their symmetries", "known_error": "In our tests on 8 metals, half of 23 measured Raman lines were met within 2.1%, but three were 13 to 15% off."}, "notes": ["The lines' areas aren't calculated.", "The k-points can move a metal's low modes far: in our tests a denser mesh raised one by half in one metal, and made a large imaginary one real in another."], "caution": "Some of these results are doubtful; see the notes after them.", "values": {"lines_allowed_by_symmetry": 5, "strongest_line_cm-1": null, "strongest_line_percent_of_area": null, "strongest_line_efficiency_1e-9_per_cm_per_sr": null, "total_efficiency_1e-9_per_cm_per_sr": null, "lines": [{"frequency_cm-1": 660, "symmetry": "Eg", "kinetic_energy_and_motion": "B 100%"}, {"frequency_cm-1": 779, "symmetry": "T2g", "kinetic_energy_and_motion": "B 100%; stretches B–B"}, {"frequency_cm-1": 982, "symmetry": "Eg", "kinetic_energy_and_motion": "B 100%; stretches B–B"}, {"frequency_cm-1": 1010, "symmetry": "A1g", "kinetic_energy_and_motion": "B 100%; stretches B–B"}, {"frequency_cm-1": 1055, "symmetry": "T2g", "kinetic_energy_and_motion": "B 100%; stretches B–B"}], "optical_modes_by_where_symmetry_allows_them": {"Raman": "A1g + 2Eg + 2T2g", "infrared": "3T1u", "neither Raman nor infrared": "A2g + A2u + Eu + 2T1g + 2T2u"}}, "structure": {"cell": {"a": 7.49}, "sites": [["Y", "4a", 0, 0, 0], ["B", "48i", 0.5, 0.1689, 0.1689]], "relaxed_in": "r²SCAN", "starting_structure": "a measured one from the Crystallography Open Database"}, "ground_state": {"method": "r²SCAN", "program": "dft", "energy_above_hull_meV_per_atom": 0, "magnetic_order": "none"}, "notes_on_the_results": {"notes": ["In r²SCAN the crystal has no gap, so any laser would be in resonance.", "A separate calculation of its harmonic spectrum, by frozen waves, found no imaginary mode at its own wavevectors."]}, "run_times": {"this_property": ["r²SCAN DFPT Γ-point phonons with their ground state (13 atoms, 1,024 k-points): 88 s on 16 vCPUs (AMD EPYC)."]}}